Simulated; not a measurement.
{"step": "Si• + HF → Si–F + H", "site": "a dangling bond on Si, backed by three O", "place": "3.6 Å into the amorphous SiO₂ from interface 2, Si(001) under SiO₂", "stack": "SiO₂ on Si(001) (model 3)", "series": ["a molecule that passivates one dangling bond and frees an H atom (at H113, a dangling bond on Si, backed by three O) in a stack of SiO₂ on Si(001) (model 3), by the molecule", "the step X• + HF → X–F + H (X is the site's own atom), at the dangling bonds in a stack of SiO₂ on Si(001) (model 3)", "X• + HF → X–F + H (X is the site's own atom), at the dangling bond that H113 leaves in a stack of SiO₂ on Si(001) (model 3), and in stacks of the same bonding, by the channel's share of Ge"], "model": "The clean cell has 208 atoms and is 10.9 × 10.9 Å in the plane. It repeats 18 Å of Si and 12 Å of amorphous SiO₂, with no vacuum. In the plane the Si has r²SCAN's lattice constant (a = 5.444 Å). The film is one small, fully bonded network of about 2.2 g/cm³, which stands in for the glass. The channel's atoms with one, two and three bonds to O number 2, 5 and 2 at interface 1, and 2, 5 and 0 at interface 2. The cell is one of 48 networks that were annealed by switching bonds under a model of springs, with six H atoms on chosen sorts of site. The learned potential PET-MAD relaxed the lowest, and r²SCAN chose among eight for a low energy, a clean gap, a small field in the channel and a usual density. The cell was aged until 47 anneals and pushes with PET-MAD proposed nothing that r²SCAN put 0.01 eV lower. r²SCAN then relaxed its atoms and its period. A real interface has many local structures, and this is only one. The disorder of so small a cell leaves a built-in field of about 0.5 V/nm in the film, in HSE06, which shifts its levels with depth.", "method": "Plane-wave PAW DFT in our DFT code, with waves that fade out about a cutoff of 510 eV and end at 561, the one k-point (¼, ¼, ¼) and 0.01 eV of Gaussian smearing. A model of springs sketched routes for this step, with its possible partners and the sides from which they meet. A learned potential followed those, and proposed 4 routes. The meta-GGA r²SCAN took a single point at each one's top, and relaxed the ends of each, with all atoms free in a fixed lattice. It ran a climbing-image nudged elastic band of five inner images on 3 of them, and the one with about the lowest top is given, with a preference for the named bonds and for low ends. The screened hybrid HSE06 then relaxed that route's ends and band again. The values in the double range-separated hybrid HISS and the long-range corrected hybrid LC-ωPBE are single points on HSE06's structures. The values in r²SCAN+rVV10 and the GGA RPBE are single points on r²SCAN's structures. The periodic images of each stage's fitted dipole are removed by this study's own model of layered dielectrics. Every functional's start, top and end were solved with a search for lower electronic states. This is one step at one site of one model, and another mechanism can be lower. The energies have no vibrations, tunnelling or temperature.", "known_errors": "Against 10 measured activation energies of H₂'s reaction with dangling bonds and of the H's loss, with zero-point terms, HSE06 was 0.35 eV off on average (16% of their size). That missed our marks, but beat predicting no change between like cases. The others' mean misses were: HISS 0.36 eV (17%), r²SCAN 0.39 eV (18%). At the Si and Ge of a channel, its barriers counted from H₂ in the gas were on average 0.33 eV too low (21%), and its energies to free an H atom 0.48 eV too high (18%). Some of the measured barriers count from H₂ dissolved in the oxide, which could move that first error by 0.1 eV (6%) either way. Those are all in Si, SiGe, SiC or SiO₂, and no other material's, passivant's or step's energy was checked. In 162 cases drawn at random, a wider search from another seed found a top over 0.1 eV lower in r²SCAN for 11, by up to 1.05 eV (65% of its barrier). In 124 cases, VASP's r²SCAN barrier on the same structures differed by 0.01 eV on average (0.9%). A site alone was relaxed once from the clean stack's structure, with no search for lower forms. ", "notes": ["In HSE06 and r²SCAN the H that is given off ends bonded to Si1, and not as a free atom.", "In HSE06 the path passes a well of at least 0.23 eV, so it is more than one step, and only one of its tops was climbed.", "In HSE06, HISS, LC-ωPBE, r²SCAN, r²SCAN+rVV10 and RPBE the end has spin or a change of bonds elsewhere in the stack. Its energy then depends on this thin cell, so no barrier or reaction energy uses it."], "conventions": "The reaction energy is the end's less the start's. Each is this route's own local minimum, with the reactants or the products side by side, and their lowest form can lie well under it. Atoms keep their numbers in the clean stack, but for added ones and the site's own H, which follow those, and z runs across the layers. Each near atom is given in one periodic image, so a bond may cross the cell's edge. An IAO charge is an atom's charge in our DFT code's intrinsic atomic orbitals.", "bonds_in_HSE06": {"broken": ["Si1–Si9", "F209–H210"], "formed": ["Si1–H210", "Si112–F209"]}, "barrier_eV": {"HSE06": 1.1, "HISS": 1.21, "LC-ωPBE": 1.09, "r²SCAN": 1.01, "r²SCAN+rVV10": 1.01, "RPBE": 0.92}, "eV over the neutral dangling bond alone and HF in the gas": {"start": {"HSE06": -0.33, "HISS": -0.37, "LC-ωPBE": -0.29, "r²SCAN": -0.46, "r²SCAN+rVV10": -0.59, "RPBE": -0.06}, "top": {"HSE06": 0.77, "HISS": 0.84, "LC-ωPBE": 0.79, "r²SCAN": 0.55, "r²SCAN+rVV10": 0.43, "RPBE": 0.86}}, "eV over the neutral passivated site alone and a free H atom": {"start": {"HSE06": 0.67, "HISS": 0.77, "LC-ωPBE": 0.77, "r²SCAN": 0.59, "r²SCAN+rVV10": 0.52, "RPBE": 0.62}, "top": {"HSE06": 1.76, "HISS": 1.98, "LC-ωPBE": 1.86, "r²SCAN": 1.59, "r²SCAN+rVV10": 1.53, "RPBE": 1.54}}, "reaction_energy_between_the_separated_parts_eV": {"HSE06": -0.99, "HISS": -1.14, "LC-ωPBE": -1.07, "r²SCAN": -1.05, "r²SCAN+rVV10": -1.1, "RPBE": -0.68}, "agreement_of_the_functionals": {"spread_of_the_barrier": "0.29 eV, or 26% of HSE06's barrier"}, "paths": {"HSE06": {"distance_along_it_angstrom": [0.0, 1.76, 3.69, 5.33, 7.19, 9.13, 10.56], "uncorrected_energy_eV": [0.0, 0.45, 0.22, 1.1, -0.28, -0.46, -1.64], "lengths_angstrom": {"Si1–Si9": [2.34, 2.34, 2.34, 2.33, 2.34, 2.34, 3.24], "Si1–H210": [6.93, 6.25, 5.65, 5.27, 4.78, 2.97, 1.48], "Si112–F209": [3.16, 2.82, 3.24, 2.03, 1.58, 1.58, 1.58], "F209–H210": [0.94, 0.92, 0.94, 1.22, 2.21, 2.7, 3.34]}}, "r²SCAN": {"distance_along_it_angstrom": [0.0, 1.67, 3.59, 5.2, 7.19, 8.77, 10.45], "uncorrected_energy_eV": [0.0, 0.4, 0.27, 1.0, -0.39, -0.52, -1.77], "lengths_angstrom": {"Si1–Si9": [2.34, 2.34, 2.34, 2.33, 2.34, 2.34, 3.23], "Si1–H210": [6.95, 6.13, 5.75, 5.28, 4.82, 3.33, 1.48], "Si112–F209": [3.25, 2.83, 3.21, 2.06, 1.58, 1.58, 1.58], "F209–H210": [0.95, 0.93, 0.95, 1.22, 2.23, 2.51, 3.31]}}}, "hydrogen's_vibrations_in_r²SCAN": {"moving_atoms_with_all_others_held": ["H210"], "harmonic_modes_per_cm": {"start": [704, 826, 3346], "top": ["463i", 483, 1459], "end": [792, 876, 2209]}, "zero_point_energy_to_add_eV": {"barrier": {"H": -0.182, "D": -0.129}, "reverse_barrier": {"H": -0.12, "D": -0.085}, "reaction_energy": {"H": -0.062, "D": -0.044}}}, "rates": {"about": "Estimates as (kT/h) exp(−barrier/kT), with any zero-point term above, and with no entropy or tunnelling. They are for atoms that already lie as at that end, so the supply of a reactant isn't in them. A barrier under 0.15 eV has none, nor has a path with no top between its ends, or an end that is held or that lies over a dip. The isotope ratio is from the harmonic partition functions of the modes above. An error of 0.1 eV is a factor of 18 at 125 °C, and of 6 at 400 °C.", "forward at 125 °C": {"log10_per_second": {"HSE06": 1.3, "HISS": -0.1, "LC-ωPBE": 1.4, "r²SCAN": 2.4, "r²SCAN+rVV10": 2.4, "RPBE": 3.6}, "spread_in_decades": 3.7, "rate_over_that_with_D_for_every_moving_H": 4.7}, "forward at 400 °C": {"log10_per_second": {"HSE06": 6.3, "HISS": 5.5, "LC-ωPBE": 6.3, "r²SCAN": 6.9, "r²SCAN+rVV10": 6.9, "RPBE": 7.6}, "spread_in_decades": 2.1, "rate_over_that_with_D_for_every_moving_H": 2.6}}, "electrons_in_HSE06": {"gap of Si, eV": 1.13, "start": {"iao_charges": {"F209": -0.54, "H210": 0.46, "Si112": 1.41}, "hirshfeld_spins": {"Si112": 0.69}, "localised orbitals over the valence edge of Si": [{"eV": -0.65, "spin": "up", "filling": 1.0, "largest_shares": {"Si112": 0.37, "O151": 0.06}}, {"eV": -0.62, "spin": "up", "filling": 1.0, "largest_shares": {"Si112": 0.22, "O151": 0.04, "O199": 0.04}}]}, "top": {"iao_charges": {"F209": -0.46, "H210": 0.17, "Si112": 1.65}, "hirshfeld_spins": {"F209": 0.33, "Si112": 0.27, "H210": 0.23, "O151": 0.08}, "localised orbitals over the valence edge of Si": [{"eV": -1.39, "spin": "up", "filling": 1.0, "largest_shares": {"H210": 0.29, "F209": 0.2, "Si112": 0.1, "O151": 0.08}}, {"eV": 1.99, "spin": "down", "filling": 0.0, "largest_shares": {"H210": 0.27, "F209": 0.2, "Si112": 0.11, "O151": 0.06}}]}, "end": {"iao_charges": {"F209": -0.55, "H210": -0.15, "Si112": 1.92}, "hirshfeld_spins": {"Si9": 0.47}}}, "ends_in_HSE06": {"start": [{"atom": "F209", "bonds_angstrom": {"H210": 0.945}}, {"atom": "H210", "bonds_angstrom": {"F209": 0.945}}, {"atom": "Si112", "bonds_angstrom": {"O195": 1.622, "O199": 1.63, "O151": 1.653}, "bond_angles_degrees": [104.5, 109.4, 111.4]}], "end": [{"atom": "F209", "bonds_angstrom": {"Si112": 1.575}}, {"atom": "H210", "bonds_angstrom": {"Si1": 1.478}}, {"atom": "Si112", "bonds_angstrom": {"F209": 1.575, "O195": 1.599, "O199": 1.607, "O151": 1.622}, "bond_angles_degrees": [107.2, 107.6, 108.2, 108.7, 111.1, 113.9]}]}, "near_atoms_in_HSE06_angstrom": {"start": {"H210": [-1.76, 1.56, -2.04], "F209": [-1.96, 0.73, -1.62], "Si112": [-0.86, -1.29, 0.55], "O151": [0.23, -2.35, 1.19], "O199": [-1.93, -0.78, 1.68], "O195": [-1.64, -2.14, -0.59], "O143": [2.44, -1.9, -0.12], "O178": [0.12, 2.8, 1.48], "O202": [2.36, 1.6, 1.9], "Si130": [1.54, -3.07, 0.57], "O162": [-2.26, 2.91, 0.32], "Si129": [-2.86, 0.04, 2.7], "Si133": [1.57, 2.98, 2.16], "Si121": [-2.33, -2.69, -1.92], "O161": [2.1, -0.54, 3.46], "H115": [-0.97, 3.51, -2.0], "Si120": [3.15, 0.39, 2.64], "O145": [-2.19, -1.66, -3.14], "O114": [-1.37, 2.99, -2.7], "O148": [-0.27, 4.39, -0.54], "O154": [-2.02, 0.51, 4.0], "Si136": [-3.74, 2.41, 0.79], "H111": [-0.62, 2.56, 3.91], "O150": [-4.59, 1.63, -0.33], "Si4": [1.47, -1.25, 4.79], "O187": [1.41, 3.29, 3.74], "Si1": [-1.17, 1.61, 4.87], "O192": [-2.32, 0.0, -5.15], "Si124": [-1.21, 3.47, -4.26], "O149": [-5.16, 1.09, -2.8], "Si10": [0.36, 0.35, 6.13], "O177": [-2.37, 2.69, -5.03], "Si9": [-2.42, 2.94, 6.33]}, "top, those over 0.1 Å from the start": {"H210": [0.0, 0.0, 0.0], "F209": [-1.02, 0.37, -0.55], "H115": [-1.06, 3.38, -2.05], "O145": [-2.23, -1.57, -3.09], "O114": [-1.52, 3.0, -2.8], "O177": [-2.35, 2.76, -5.19]}, "end, those over 0.1 Å from the start": {"H210": [0.17, 0.96, 3.15], "F209": [-0.17, -0.08, 0.0], "O161": [2.19, -0.6, 3.51], "H115": [-1.06, 3.39, -2.06], "O145": [-2.25, -1.56, -3.1], "O114": [-1.5, 2.99, -2.81], "H111": [-1.01, 2.75, 4.28], "Si1": [-0.71, 1.31, 4.29], "O177": [-2.37, 2.77, -5.2], "Si9": [-2.44, 3.01, 6.44]}}, "other_routes_in_r²SCAN": ["Its top lies 0.06 eV under the given one's.", "Its top lies 0.04 eV over the given one's."], "run_times": ["r²SCAN relaxation in our DFT code (208 atoms): 37 s on 16 vCPUs (AMD EPYC).", "r²SCAN single point with a search for lower states in our DFT code, 6 runs (207 to 209 atoms): 67 to 196 s each on 16 vCPUs (AMD EPYC, Intel Xeon).", "sketches of the reaction's routes from a model of springs: 4 s on 2 vCPUs (Intel Xeon).", "searches for saddles and their ends with a learned potential, and not DFT (209 atoms): 111 s on one shared H100.", "r²SCAN single point in our DFT code, 4 runs (209 atoms): 38 to 267 s each on 16 vCPUs (AMD EPYC, Intel Xeon).", "r²SCAN relaxation of a reaction's end in our DFT code, 10 runs (207 to 209 atoms): 43 to 202 s each on 16 vCPUs (AMD EPYC, Intel Xeon).", "r²SCAN elastic band in our DFT code, 3 runs (209 atoms): 1,923 to 3,879 s each on 16 vCPUs (AMD EPYC, Intel Xeon).", "HSE06 relaxation in our DFT code (208 atoms): 17 s on one H200.", "HSE06 single point with a search for lower states in our DFT code, 6 runs (207 to 209 atoms): 24 to 33 s each on one H200.", "HSE06 relaxation of a reaction's end in our DFT code, 4 runs (207 to 209 atoms): 11 to 18 s each on one H200.", "HSE06 elastic band in our DFT code (209 atoms): 185 s on one H200.", "HISS single point with a search for lower states in our DFT code, 6 runs (207 to 209 atoms): 40 to 53 s each on one H200.", "RPBE single point with a search for lower states in our DFT code, 6 runs (207 to 209 atoms): 53 to 160 s each on 16 vCPUs (AMD EPYC, Intel Xeon).", "r²SCAN+rVV10 single point with a search for lower states in our DFT code, 6 runs (207 to 209 atoms): 72 to 164 s each on 16 vCPUs (AMD EPYC, Intel Xeon).", "LC-ωPBE single point with a search for lower states in our DFT code, 6 runs (207 to 209 atoms): 50 to 66 s each on one H200.", "r²SCAN displacements of hydrogen in our DFT code, 3 runs (209 atoms): 174 to 262 s each on 16 vCPUs (AMD EPYC, Intel Xeon)."]}